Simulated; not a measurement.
{"formula": "C7H5BrO3", "space_group": "P-1", "property": "orbital make-up of the electronic states", "method": {"name": "r²SCAN+rVV10, with Löwdin's projections of the states", "program": "our DFT code", "known_error": "In our tests on 61 crystals, our DFT code and VASP agreed within 0.05 eV on a centre and 1 point on a share nine times in ten, but another choice of orbitals often changes a share by 10 to 60% of itself, and typically moves a centre by 0.1 eV, or by 0.3 for an early metal's d and 0.7 for a metal's p."}, "notes": ["Our DFT code projects the states on free atoms' orbitals, made orthogonal by Löwdin's method, and our own script averages over energy, so counts and shares are approximate.", "A shell's centre is the mean energy of the middle 80% of its filled states, over all its element's atoms, and its marks are the means around their 10% and 90% points. Its count includes its share of the bonds, so a formally empty shell has one too.", "Energies are from the valence-band top, and states are counted down to −12 eV. A shell may have gaps between its marks, so its centre is a mean and needn't be a level. Weight in a distant band can pull a mark far out, and the centre too.", "The shares of the highest filled and the lowest empty state are means over any states that are degenerate with them. Those within 0.3 eV can differ, since a flatter band nearby can outweigh that state.", "The rest of the states lies in shells that aren't named, such as most elements' outer s, or in no orbital, as between the atoms.", "These states are calculated without spin–orbit coupling, which would split Br 4p.", "The remaining notes are on the crystal's structure and ground state.", "In a crystal of molecules, the gap in r²SCAN+rVV10 was typically 35 to 45% narrower than by G₀W₀ in our tests."], "caution": "Some of these results are doubtful; see the notes after them.", "structure": {"cell": {"a": 6.879, "b": 6.967, "c": 8.009, "alpha": 82.38, "beta": 74.04, "gamma": 71.19}, "sites": [["C", "2i", 0.0253, 0.3672, 0.2205], ["C", "2i", 0.046, 0.2883, 0.3946], ["C", "2i", 0.0872, 0.1441, 0.7288], ["C", "2i", 0.1082, 0.807, 0.3121], ["C", "2i", 0.1306, 0.7377, 0.477], ["C", "2i", 0.243, 0.2454, 0.436], ["C", "2i", 0.261, 0.1702, 0.6035], ["H", "2i", 0.1035, 0.087, 0.8585], ["H", "2i", 0.1633, 0.5302, 0.927], ["H", "2i", 0.2814, 0.7007, 0.5101], ["H", "2i", 0.3747, 0.3325, 0.2141], ["H", "2i", 0.4126, 0.1356, 0.6343], ["O", "2i", 0.1601, 0.6017, 0.8096], ["O", "2i", 0.1771, 0.4032, 0.1074], ["O", "2i", 0.4156, 0.2743, 0.3229], ["Br", "2i", 0.3472, 0.8336, 0.1332]], "relaxed_in": "r²SCAN+rVV10", "starting_structure": "a measured one from the Crystallography Open Database"}, "values": {"filled_shells": {"C 2p": {"electrons_per_atom": 2.6, "centre_eV": -5.17, "lower_mark_eV": -9.5, "upper_mark_eV": -1.1}, "H 1s": {"electrons_per_atom": 0.5, "centre_eV": -6.57, "lower_mark_eV": -10.4, "upper_mark_eV": -3.6}, "O 2p": {"electrons_per_atom": 4.6, "centre_eV": -4.75, "lower_mark_eV": -9.1, "upper_mark_eV": -1.8}, "Br 4p": {"electrons_per_atom": 5.0, "centre_eV": -2.44, "lower_mark_eV": -5.5, "upper_mark_eV": -1.1}}, "shares_within_0.3_eV_of_the_valence_band_top_percent": {"C 2p": 60, "O 2p": 20, "Br 4p": 18, "the rest": 1}, "shares_within_0.3_eV_of_the_conduction_band_bottom_percent": {"C 2p": 76, "O 2p": 18, "the rest": 5}, "shares_of_the_highest_filled_state_percent": {"C 2p": 60, "O 2p": 30, "Br 4p": 9, "the rest": 1}, "shares_of_the_lowest_empty_state_percent": {"C 2p": 77, "O 2p": 17, "the rest": 6}}, "ground_state": {"method": "r²SCAN+rVV10", "program": "our DFT code", "energy_above_hull_meV_per_atom": 201, "magnetic_order": "none"}, "notes_on_the_results": {"notes": ["What a shell has below the lowest energy that is counted, as in the 2s bands of N, O and F, is left out, so its count can be short. That limit may run through a band here, so the marks and centres of H 1s may depend on it."]}, "run_times": {"this_property": ["Our DFT code, r²SCAN+rVV10 single point with density of states (32 atoms, 4×4×4 k-mesh, 648-point k-mesh for the density of states): 66 s on 16 vCPUs (AMD EPYC)."]}}